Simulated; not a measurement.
{"formula": "Tl2MoBr4Cl2", "space_group": "C2/m", "property": "a calculation that gave no result", "of": {"calculation": "magnetocrystalline anisotropy", "settings": {"functional": "r2SCAN", "self-consistent": false}}, "method": {"name": "magnetocrystalline anisotropy, for the crystal as relaxed in r²SCAN+U+rVV10 (U = 2.7 eV on Mo)", "program": "dft"}, "notes": ["The remaining notes are on the crystal's structure and ground state.", "r²SCAN+U+rVV10 can choose the wrong magnetic order, or give one to a crystal that really has none.", "With a U, an order of the d orbitals can distort a crystal far more than it really does."], "caution": "The crystal's structure or ground state is in some doubt; see the notes after the results.", "structure": {"cell": {"a": 10.046, "b": 10.905, "c": 6.884, "beta": 136.5}, "sites": [["Tl", "4h", 0, 0.2639, 0.5], ["Mo", "2a", 0, 0, 0], ["Br", "4g", 0, 0.2382, 0], ["Br", "4i", 0.2005, 0, 0.9039], ["Cl", "4i", 0.288, 0, 0.4916]], "relaxed_in": "r²SCAN+U+rVV10 (U = 2.7 eV on Mo)", "starting_structure": "a calculated one from the Alexandria database"}, "ground_state": {"method": "r²SCAN+U+rVV10", "program": "dft", "energy_above_hull_meV_per_atom": 18, "magnetic_order": "antiferromagnetic"}, "notes_on_the_results": {"notes": ["The anisotropy is not settled, since second variation couldn't be solved, and self-consistent runs alone aren't made for an order of so low a symmetry. The finest k-mesh has 96 points, with a smearing of 0.1 eV.", "The remaining notes are on the crystal's structure and ground state.", "The gap in r²SCAN+U+rVV10 may be too narrow, but a U on Mo or W can also open a gap in a crystal that is really a metal."]}, "run_times": {"this_calculation": ["r²SCAN single point with force-theorem magnetic anisotropy, stopped by an error (18 atoms, 32 k-points, spin-polarised): 1.8 min on 16 vCPUs (Intel Xeon).", "r²SCAN single point, 2 runs (18 atoms, spin-polarised): 19 s (32 k-points) and 19 s (96 k-points) on 16 vCPUs.", "pymatgen, Ewald sums of magnetic dipoles: 1 s on 4 vCPUs (Intel Xeon).", "Together these used 40 vCPU-minutes."]}}